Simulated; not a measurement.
{"formula": "La2Rh3AgSn4", "space_group": "P-4m2", "property": "electric field gradients and quadrupole couplings", "method": {"name": "r²SCAN", "program": "dft", "known_error": "In our tests on 74 crystals, 83 quadrupole couplings of various elements lay typically 10% from the measured ones, and within 25% four times in five, though small ones can be far off."}, "notes": ["The gradients are for atoms at rest. Vzz is the tensor's principal value of largest size. A coupling is the size of eQVzz/h, for the isotope's tabulated quadrupole moment Q (Stone, IAEA, INDC(NDS)-0833, 2021). A site's number counts its element's sites in the structure's order.", "Spin–orbit coupling is left out, which can move the gradients at and beside Sn. In our tests it moved some heavy elements' by next to nothing, and Bi's in Bi₂Se₃ by over half."], "values": {"sites": {"La": {"Vzz_1e21_V_per_m2": 5.23, "asymmetry": 0.54, "Vzz_axis": "along c", "isotope": "139La", "quadrupole_coupling_size_MHz": 26.1, "highest_NQR_line_MHz": 5.42}, "Rh1": {"Vzz_1e21_V_per_m2": -0.44, "asymmetry": 0.0}, "Rh2": {"Vzz_1e21_V_per_m2": 0.87, "asymmetry": 0.6}, "Ag": {"Vzz_1e21_V_per_m2": 3.33, "asymmetry": 0.0}, "Sn1": {"Vzz_1e21_V_per_m2": -7.91, "asymmetry": 0.0}, "Sn2": {"Vzz_1e21_V_per_m2": -8.6, "asymmetry": 0.0}, "Sn3": {"Vzz_1e21_V_per_m2": 4.95, "asymmetry": 0.23}}}, "structure": {"cell": {"a": 4.595, "c": 10.652}, "sites": [["La", "2g", 0, 0.5, 0.2521], ["Rh", "1a", 0, 0, 0], ["Rh", "2g", 0, 0.5, 0.6245], ["Ag", "1b", 0.5, 0.5, 0], ["Sn", "1c", 0.5, 0.5, 0.5], ["Sn", "1d", 0, 0, 0.5], ["Sn", "2g", 0, 0.5, 0.8661]], "relaxed_in": "r²SCAN", "starting_structure": "a calculated one from the Alexandria database"}, "ground_state": {"method": "r²SCAN", "program": "dft", "energy_above_hull_meV_per_atom": 39, "magnetic_order": "none"}, "notes_on_the_results": {"notes": ["At Rh1, Rh2, Ag, Sn1, Sn2 and Sn3, a coarser mesh of k-points may change the gradient by up to a quarter, or by 0.04 × 10²¹ V/m² where it is small."]}, "run_times": {"this_property": ["r²SCAN single point with electric field gradients (10 atoms, 1,690 k-points): 34 s on 16 vCPUs (AMD EPYC).", "r²SCAN single point with electric field gradients (10 atoms, 784 k-points): 60 s on 4 vCPUs (AMD EPYC).", "Together these used 13 vCPU-minutes."]}}